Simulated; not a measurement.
{"formula": "Ba6BiSb2P", "space_group": "P2_1/c", "property": "band gap", "method": {"name": "HSE06, without phonons or spin–orbit coupling, but for the values that name the coupling", "program": "dft", "known_error": "In our tests on 56 compounds of Tl, Pb or Bi, HSE06 without spin–orbit coupling missed the measured gap by 0.5 eV on average, and was usually too wide."}, "notes": ["The change that spin–orbit coupling makes to the gap is from HSE06 made self-consistent with it.", "In our tests on 16 gaps under 4 eV, HSE06 with the coupling was 0.2 eV narrower than measured on average, and it can be 1 eV narrower in an ionic crystal.", "Coordinates of k are in the reciprocal axes of the conventional cell."], "values": {"band_gap_eV": 1.2, "gap_type": "direct", "valence_top_at": "Γ", "conduction_bottom_at": "Γ", "least_direct_gap_eV": 1.2, "band_gap_with_spin_orbit_eV": 0.92, "gap_type_with_spin_orbit": "indirect", "least_direct_gap_with_spin_orbit_eV": 0.98}, "structure": {"cell": {"a": 8.421, "b": 9.082, "c": 14.518, "beta": 125.22}, "sites": [["Ba", "4e", 0.1284, 0.1771, 0.4326], ["Ba", "4e", 0.2543, 0.6977, 0.4262], ["Ba", "4e", 0.4099, 0.0759, 0.2615], ["Bi", "2a", 0, 0, 0], ["Sb", "4e", 0.22, 0.0816, 0.7485], ["P", "2d", 0.5, 0, 0.5]], "relaxed_in": "r²SCAN+rVV10", "starting_structure": "a calculated one from the Alexandria database"}, "ground_state": {"method": "r²SCAN+rVV10", "program": "dft", "energy_above_hull_meV_per_atom": 67, "band_gap_eV": 0.97, "band_gap_with_spin_orbit_eV": 0.73, "magnetic_order": "none"}, "notes_on_the_results": {"notes": ["The valence bands are as high at the zone-boundary point k = (0.5, 0.5, −0.5), to within 0.01 eV.", "The coupling changes the ground state's gap by at most a third, and on average narrows its direct gaps by under a third of the least one, so the bands are taken not to be inverted by it."]}, "run_times": {"this_property": ["HSE06 single point with band energies, 3 runs (20 atoms, bands at 8 k-points): from 36 s (6 k-points) to 44 s (12 k-points) on 32 vCPUs (AMD EPYC), summing to 2.0 min.", "HSE06+SOC single point with band energies (20 atoms, 12 k-points, bands at 1 k-point): 1.8 min on 32 vCPUs (AMD EPYC).", "Together these used 2.0 vCPU-hours."]}}